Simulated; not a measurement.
{"formula": "CoGe", "space_group": "Pnma", "property": "magnetic ordering temperature, exchange couplings and magnons", "method": {"name": "r²SCAN linear response, with a classical Monte Carlo", "program": "The DFT code and UppASD 6.0.2"}, "notes": ["The spins are turned slightly, with all the electrons free to relax, and the energy is mapped on E = −Σ J e·e over pairs of unit vectors, so a positive J favours parallel spins.", "The Curie–Weiss temperature is much rougher than an ordering temperature, and can have the wrong sign where couplings compete.", "A coupling's neighbours are the number of such pairs that an atom of its first site has, on average.", "With the same couplings, quantum spins S would have mean-field and Curie–Weiss temperatures (S + 1)/S times as large as these classical ones.", "The remaining notes are on the crystal's structure and ground state.", "r²SCAN can choose the wrong magnetic order, or give one to a crystal that really has none."], "caution": "Some of these results are doubtful; see the notes after them.", "values": {"neel_temperature_K": 507, "mean_field_temperature_K": 722, "curie_weiss_temperature_K": -306, "model_keeps_the_order": true, "magnon_bandwidth_meV": 649, "fastest_magnon_speed_km_per_s": 160, "slowest_magnon_speed_km_per_s": 49, "mean_spins_with_what_they_induce_μB": {"Co": 0.8}, "chief_couplings": [{"pair": "Co–Co", "distance_Å": 2.81, "neighbours": 2, "spins": "opposed", "J_meV": -20.1}, {"pair": "Co–Co", "distance_Å": 2.89, "neighbours": 2, "spins": "opposed", "J_meV": -10.8}, {"pair": "Co–Co", "distance_Å": 3.12, "neighbours": 2, "spins": "parallel", "J_meV": 35.1}, {"pair": "Co–Co", "distance_Å": 4.01, "neighbours": 2, "spins": "opposed", "J_meV": -25.7}, {"pair": "Co–Co", "distance_Å": 4.2, "neighbours": 4, "spins": "opposed", "J_meV": -0.16}, {"pair": "Co–Co", "distance_Å": 4.37, "neighbours": 4, "spins": "parallel", "J_meV": -1.6}, {"pair": "Co–Co", "distance_Å": 5.27, "neighbours": 2, "spins": "opposed", "J_meV": -6.0}, {"pair": "Co–Co", "distance_Å": 6.24, "neighbours": 2, "spins": "parallel", "J_meV": 3.7}, {"pair": "Co–Co", "distance_Å": 6.24, "neighbours": 4, "spins": "parallel", "J_meV": -0.3}]}, "structure": {"cell": {"a": 5.471, "b": 3.121, "c": 6.116}, "sites": [["Co", "4c", 0.0026, 0.25, 0.1984], ["Ge", "4c", 0.1947, 0.25, 0.5659]], "relaxed_in": "r²SCAN", "starting_structure": "a calculated one from the Alexandria database"}, "ground_state": {"method": "r²SCAN", "program": "dft", "energy_above_hull_meV_per_atom": 0, "magnetic_order": "antiferromagnetic"}, "notes_on_the_results": {"notes": ["The state that began with all its spins parallel has moments of quite other sizes, and lies 55 meV per spin above this order in r²SCAN, which is far less than in the model. So its spins don't follow the model, and none of these values can be relied on.", "In this calculation it is an insulator, with a gap of 0.33 eV. That is judged on a k-mesh, between whose points so narrow a gap may close.", "All of one atom's couplings add up to: Co +187 meV. In such a sum each counts as positive where it favours this order. The model fades them out between 7 and 14 Å, and each sum is of the faded ones, though the chief couplings are given whole. In the model, parallel spins lie 133 meV per spin above this order, with the structure held.", "In the model this order is stable against every small turn, so no spiral, canting or other order lies lower.", "The magnons are from linear spin-wave theory without anisotropy. The highest magnons lie above this calculation's gap of about 0.33 eV, though the theory assumes that they lie far below the electrons' own excitations. So their bandwidth may be far too high.", "The response is on a k-mesh of 256 points, with a smearing of 0.05 eV.", "The remaining notes are on the crystal's structure and ground state.", "Calculated moments can open a gap as narrow as this crystal's in one that is really a metal, as r²SCAN's do in TaSe₂, though a real gap may also be wider."]}, "run_times": {"this_property": ["r²SCAN single point (8 atoms, 144 k-points, spin-polarised, light settings): 11 s on 4 vCPUs (AMD EPYC).", "r²SCAN single point with exchange couplings (8 atoms, 256 k-points, spin-polarised): 2.3 min on 16 vCPUs (Intel Xeon).", "UppASD, classical Heisenberg Monte Carlo temperature scan with the model's ground state and spin waves (4 spins and 872 couplings per cell, supercells of some thousands of spins): 5.2 min on 2 vCPUs (AMD EPYC).", "Together these used 48 vCPU-minutes."]}}